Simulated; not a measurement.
{"formula": "GeMoO4", "space_group": "I4_1md", "property": "band gap", "method": {"name": "HSE06, without phonons or spin–orbit coupling", "program": "dft", "known_error": "In our one test on a magnet of a 4d or 5d metal HSE06's gap was about 2 eV wider than the measured one, and in 44 magnetic insulators of 3d metals it missed by 0.7 eV on average."}, "notes": ["The least direct gap is taken within one spin.", "An atomic sphere holds only a third to three quarters of a 4d or 5d ion's spin.", "Coordinates of k are in the reciprocal axes of the conventional cell.", "The remaining notes are on the crystal's structure and ground state.", "The gap in r²SCAN+U may be too narrow, but a U on Mo or W can also open a gap in a crystal that is really a metal.", "r²SCAN+U can choose the wrong magnetic order, or give one to a crystal that really has none."], "caution": "Some of these results are doubtful; see the notes after them.", "values": {"band_gap_eV": 0.6, "gap_type": "indirect", "valence_top_at": "zone-boundary point k = (1, 0, 0)", "conduction_bottom_at": "Γ", "least_direct_gap_eV": 1.15, "least_direct_gap_at": "Γ", "sizes_of_the_largest_moments_within_atomic_spheres_μB": {"Mo": 1.09}}, "structure": {"cell": {"a": 6.404, "c": 6.113}, "sites": [["Ge", "4a", 0, 0, 0], ["Mo", "4a", 0, 0, 0.4977], ["O", "8b", 0, 0.304, 0.0169], ["O", "8b", 0, 0.3067, 0.485]], "relaxed_in": "r²SCAN+U (U = 2.7 eV on Mo)", "starting_structure": "a calculated one from the Alexandria database"}, "ground_state": {"method": "r²SCAN+U", "program": "dft", "energy_above_hull_meV_per_atom": 32, "band_gap_eV": 0.42, "magnetic_order": "ferromagnetic"}, "notes_on_the_results": {"notes": ["Both edges belong to the majority spin.", "HSE06 can hold up moments and open a false gap in a compound of a 4d or 5d metal that is really a metal, as many ruthenates and molybdates are.", "The remaining notes are on the crystal's structure and ground state.", "The gap depends on the magnetic order: on the k-points of the final runs in r²SCAN+U, an order with opposed spins at +10.7 meV per Mo has a gap about 0.5 eV wider than the given order's."]}, "run_times": {"this_property": ["HSE06 single point with band energies, 2 runs (12 atoms, 4×4×4 k-mesh, bands at 1 k-point, spin-polarised): 36 to 47 s each on 16 vCPUs (AMD EPYC).", "PBEsol+U single point, 4 runs (12 atoms, 3×3×3 k-mesh, spin-polarised): 4 to 11 s each on 4 vCPUs (AMD EPYC), summing to 29 s.", "PBEsol+U search for the lowest filling of the orbitals (12 atoms, 3×3×3 k-mesh, spin-polarised, light settings): 17 s on 4 vCPUs (AMD EPYC).", "Together these used 25 vCPU-minutes."]}}